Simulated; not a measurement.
{"formula": "ScZr2Ag", "space_group": "Pmma", "property": "plasma frequency and Fermi velocity", "method": {"name": "r²SCAN", "program": "The DFT code and BoltzTraP2 26.3.1", "known_error": "In our tests on 28 metals, its plasma frequencies missed the measured ones by 13% in the median and were mostly too high, most of all in the magnets Fe and FeSn, at 1.7 and 2.6 times the measured."}, "notes": ["BoltzTraP2 interpolated the bands from 518 irreducible k-points. The sums over the Fermi surface are at 300 K, without spin–orbit coupling. The plasma frequency is Drude's, unscreened. All electrons are taken to have one mean free path λ, which isn't calculated. Correlations that make electrons heavier are left out."], "structure": {"cell": {"a": 5.032, "b": 3.274, "c": 10.588}, "sites": [["Sc", "2e", 0.25, 0, 0.1372], ["Zr", "2e", 0.25, 0, 0.6684], ["Zr", "2f", 0.25, 0.5, 0.4069], ["Ag", "2f", 0.25, 0.5, 0.9045]], "relaxed_in": "r²SCAN", "starting_structure": "a calculated one from the Alexandria database"}, "values": {"plasma_frequency_eV": 2.98, "rms_fermi_velocity_1e5_m_per_s": 3.13, "resistivity_times_mean_free_path_1e-16_ohm_m2": 18.6, "lowest_plasma_frequency_eV": 2.5, "highest_plasma_frequency_eV": 3.24, "resistivity_times_mean_free_path_along_best_axis_1e-16_ohm_m2": 15.0, "resistivity_times_mean_free_path_along_worst_axis_1e-16_ohm_m2": 26.2}, "ground_state": {"method": "r²SCAN", "program": "dft", "energy_above_hull_meV_per_atom": 44, "magnetic_order": "none"}, "notes_on_the_results": {"notes": ["The plasma frequency is 3.24 eV along a, 3.14 along b and 2.50 along c, with a root mean square of 2.98. On their own k-mesh, these sums have 0.75 states per eV and atom at the Fermi level.", "The resistivity times λ is 15.0 × 10⁻¹⁶ Ω m² along a, 17.7 along b and 26.2 along c, with a harmonic mean of 18.6."]}, "run_times": {"this_property": ["r²SCAN single point with band energies (8 atoms, 270 k-points, bands at 88 k-points): 19 s on 4 vCPUs (AMD EPYC).", "r²SCAN single point with band energies, 4 runs (8 atoms, 270 k-points): from 8 s (bands at 216 k-points) to 14 s (bands at 518 k-points) on 16 vCPUs (AMD EPYC), summing to 48 s.", "BoltzTraP2, band interpolation and Boltzmann transport, 3 runs (8 atoms, 8 bands): from 3 s (88 irreducible k-points) to 5 s (518 irreducible k-points) on 4 vCPUs (Intel Xeon), summing to 12 s.", "Together these used 15 vCPU-minutes."]}}